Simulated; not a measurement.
{"formula": "MnIn3O6", "space_group": "R-3", "property": "band gap", "method": {"name": "HSE06, without phonons or spin–orbit coupling", "program": "dft", "known_error": "In our tests on 44 magnetic insulators of 3d metals, HSE06 missed the measured gap, mostly an edge of absorption, by 0.7 eV on average, and was usually too wide."}, "notes": ["The least direct gap is taken within one spin.", "HSE06 can hold up moments and open a false gap in a compound that is really a metal, as many with one d electron or a mixed valence are.", "HSE06 with spin–orbit coupling isn't set up here for magnets.", "Spin–orbit coupling, which is left out, may change this gap.", "Coordinates of k are in the reciprocal axes of the conventional cell.", "The remaining notes are on the crystal's structure and ground state.", "r²SCAN+U can choose the wrong magnetic order, or give one to a crystal that really has none."], "structure": {"cell": {"a": 9.092, "c": 10.446}, "sites": [["Mn", "3a", 0, 0, 0], ["Mn", "3b", 0, 0, 0.5], ["In", "18f", 0.0428, 0.268, 0.2053], ["O", "18f", 0.0232, 0.221, 0.4025], ["O", "18f", 0.0311, 0.1801, 0.886]], "relaxed_in": "r²SCAN+U (U = 1.7 eV on Mn)", "starting_structure": "a calculated one from the Alexandria database"}, "values": {"band_gap_eV": 1.27, "gap_type": "indirect", "valence_top_at": "zone-boundary point k = (0, 1, 0.5)", "conduction_bottom_at": "Γ", "least_direct_gap_eV": 1.49, "least_direct_gap_at": "Γ", "band_gap_with_spin_orbit_eV": null, "sizes_of_the_largest_moments_within_atomic_spheres_μB": {"Mn": 4.24}}, "ground_state": {"method": "r²SCAN+U", "program": "dft", "energy_above_hull_meV_per_atom": 48, "band_gap_eV": 0.46, "magnetic_order": "ferromagnetic"}, "notes_on_the_results": {"notes": ["Both edges belong to the majority spin."]}, "run_times": {"this_property": ["HSE06 single point (20 atoms, 32 k-points, spin-polarised): 29 s on 16 vCPUs (AMD EPYC)."]}}